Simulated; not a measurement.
{"formula": "MgNb3Fe8", "space_group": "R3m", "property": "magnetic moments under pressure", "method": {"name": "r²SCAN, from cells of slightly less and more volume with the shape and atoms relaxed, at 0 K", "program": "dft", "known_error": "In our tests of r²SCAN on three strongly magnetic metals, the net moment's fall with pressure was within 12% of the measured one in two of them, but three times too small in YFe₂, and in 29 crystals whose d ln m/d ln V was 1 or more, another meta-GGA found no magnetic order in half, and typically differed by a factor of two in the rest."}, "notes": ["The remaining notes are on the crystal's structure and ground state.", "r²SCAN puts the magnetic metals Cr, Fe and Co too low in energy beside many of their compounds, so one that has been made can seem unstable, most of all where that element is among its competing phases.", "r²SCAN can give a metal moments that are too large, or that the real one lacks, and can choose the wrong order."], "values": {"log_moment_slope_with_log_volume": 1.32, "hydrostatic_bulk_modulus_GPa": 148}, "structure": {"cell": {"a": 4.865, "c": 23.888}, "sites": [["Mg", "3a", 0, 0, 0], ["Nb", "3a", 0, 0, 0.1243], ["Nb", "3a", 0, 0, 0.5], ["Nb", "3a", 0, 0, 0.626], ["Fe", "3a", 0, 0, 0.313], ["Fe", "3a", 0, 0, 0.8129], ["Fe", "9b", 0.1658, 0.8342, 0.3962], ["Fe", "9b", 0.1668, 0.8332, 0.896]], "relaxed_in": "r²SCAN", "starting_structure": "a calculated one from the Alexandria database"}, "ground_state": {"method": "r²SCAN", "program": "dft", "energy_above_hull_meV_per_atom": 23, "magnetic_order": "ferrimagnetic"}, "notes_on_the_results": {"notes": ["With 2% less and more volume (steps of 0.02 in ln V), and the shape and atoms relaxed, in the same magnetic order, the pressure changes by +3.09 and −2.84 GPa, which is a bulk modulus of 148 GPa. Each 1% of volume changes a by 0.34% and c by 0.33%.", "The integral of the spin density's size, which is 1.96 μB per atom, changes by −2.75% when squeezed and by +2.53% when stretched, so d ln m/d ln V is 1.32. The net moment changes by −0.381 and +0.377 μB per formula unit."]}, "run_times": {"this_property": ["r²SCAN relaxation in a fixed cell, 5 runs (12 atoms, 500 k-points, spin-polarised): from 35 s (1 step) to 2.0 min (4 steps) on 16 vCPUs (Intel Xeon), summing to 6.6 min."]}}